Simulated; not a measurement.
{"molecule": "SeHMe", "what": "The cross section and rate for the ionisation of hydrido(methyl)selenium by electrons, with its polarisability, in the gas", "formula": "CH4Se", "ligands": {"Me": "methyl"}, "about": "Each species is calculated as one molecule in vacuum, in its lowest form found. Molecules are chosen to fill series, and some have never been made.", "series": ["The ions of MHMe, in the gas", "The ions of SeMeX, in the gas", "The ions of SeHX, in the gas", "The ions of SeH₂₋ₙMeₙ, in the gas"], "method": {"structure": "The lowest form found of the neutral, a singlet, from starts that the learned potential OrbMol-v2 proposed. It was relaxed in ωB97X-D3(BJ), in PySCF.", "cross_section": "The binary-encounter-Bethe (BEB) model of Kim and Rudd (Phys. Rev. A 50, 3954), a formula with no fitted constant, on the binding and kinetic energies of Hartree–Fock orbitals from PySCF 2.15.1. Those are in def2-TZVP. The level with the largest share (95%) of the orbital that ωB97X-D3(BJ)'s ion lacks is moved to ωB97M-V's vertical ionisation energy, as is any that lies above that, and the others keep Hartree–Fock's energies, which are often too deep. The rates depend strongly on those levels, so they're rougher than the peak. It's the total over all the ions that a collision gives, but leaves out excitation followed by autoionisation. Orbitals of like energies are listed together. Atoms beyond Ne have that basis uncontracted, and SBKJC core potentials, after Huo and Kim (Chem. Phys. Lett. 319, 576). Ionisation from those cores is left out.", "on_G₀W₀'s_levels": "The same sum, on ωB97X-D3(BJ)'s orbitals in that basis, with their binding energies from PySCF's G₀W₀ (density-fitted, by analytic continuation), and with no level moved. Each estimates a band of the photoelectron spectrum, without spin–orbit coupling, though beyond about 20 eV a real band often breaks up into satellites. Levels that DFT puts deeper than 40 eV only keep DFT's energies, and are marked so. A level's make-up is Löwdin's, in the free atoms' orbitals.", "dipole_and_polarisability": "ωB97M-V without its VV10 term, in PySCF, with all electrons in x2c-TZVPPall and diffuse functions. The polarisability is the electronic part alone, from the dipole in small static fields."}, "checks_against_measurements": ["On 13 measured peak cross sections of main-group molecules (etchants, CO2 and halides of Si, Ga, Ge and Sn), BEB on Hartree–Fock's levels is off by a mean of 1.54 Å² (20.6%), and it misses the limits that were set beforehand (20% in values, 50% in their differences, and 85% of those with the right sign). Its mean signed error is -9.8%, and its largest is 3.71 Å². Its differences between related molecules are 38% off, and 10 of the 11 that are clearly not zero have the right sign. On those 13, BEB on G₀W₀'s levels is off by 22.7%, and misses the limits too. On 7 more (alcohols, oxides of nitrogen and C2H2), which are too few to judge, the two are off by 12.5% and 20.6%, or 16.1% and 19.5% with a rough value for SiMe4.", "The rates, and the cross sections away from the peak, aren't checked.", "On 240 measured photoelectron bands up to 20 eV, of 50 small closed-shell molecules with no metal (matched in order), G₀W₀ is off by a mean of 0.24 eV (1.6%) and at most 1.0 eV, which passes the limit of 3% that was set beforehand. On 58 measured first bands of closed shells, many with heavy atoms, G₀W₀ is off by a mean of 0.15 eV (1.3%) and at most 0.5 eV, which passes the limit of 3% that was set beforehand. Radicals' aren't checked.", "On 16 measured polarisabilities (of hydrides, halides, three metallocenes and OsO4), ωB97M-V is off by a mean of 0.31 Å³ (3.6%), which passes the limit of 6% that was set beforehand, as do its trends. It had no case like this one, so this counts as unchecked."], "vertical_ionisation_energy_eV": {"ωB97M-V": 8.93, "PBE0-D3(BJ)": 8.9, "r²SCAN-D4": 8.88, "B2GP-PLYP-D3(BJ)": 8.91, "CCSD(T)": 9.01}, "Hartree–Fock_orbitals_[binding_eV,kinetic_eV,electrons]": [[9.0, 16.2, 2, "moved to the ionisation energy"], [11.9, 20.1, 2], [13.7, 21.7, 2], [16.1, 24.6, 4], [23.3, 21.5, 2], [27.5, 24.0, 2], [306.3, 436.0, 2]], "BEB_cross_section_Å²": {"10 eV": 0.27, "12 eV": 0.775, "15 eV": 1.81, "20 eV": 3.63, "30 eV": 5.97, "50 eV": 7.59, "70 eV": 7.71, "100 eV": 7.24, "200 eV": 5.44, "500 eV": 3.06, "1000 eV": 1.82}, "its_peak": {"eV": 62, "Å²": 7.75}, "BEB_rate_coefficient_for_Maxwellian_electrons_m³_per_s": {"kT = 2 eV": {"value": 3.9e-16, "with_the_methods'_highest_and_lowest_ionisation_energies": [3.7e-16, 4e-16]}, "kT = 3 eV": {"value": 2.6e-15, "with_the_methods'_highest_and_lowest_ionisation_energies": [2.5e-15, 2.6e-15]}, "kT = 5 eV": {"value": 1.4e-14, "with_the_methods'_highest_and_lowest_ionisation_energies": [1.4e-14, 1.4e-14]}, "kT = 10 eV": {"value": 6.3e-14, "with_the_methods'_highest_and_lowest_ionisation_energies": [6.2e-14, 6.3e-14]}}, "on_G₀W₀'s_levels": {"G₀W₀_levels_[binding_eV,kinetic_eV,electrons,make-up]": [[8.9, 16.6, 2, "95% Se 4p"], [11.7, 20.6, 2, "57% Se 4p"], [13.3, 22.9, 2, "33% Se 4p, 33% H 1s"], [15.2, 24.5, 4, "54% C 2p, 33% H 1s"], [20.9, 24.4, 2, "35% Se 4s, 29% H 1s"], [24.1, 22.3, 2, "37% Se 4s, 32% C 2s"], [280.2, 435.5, 2, "99% C 1s", "DFT's"]], "BEB_cross_section_Å²": {"10 eV": 0.265, "12 eV": 0.786, "15 eV": 1.86, "20 eV": 3.85, "30 eV": 6.4, "50 eV": 8.09, "70 eV": 8.19, "100 eV": 7.66, "200 eV": 5.74, "500 eV": 3.22, "1000 eV": 1.91}, "its_peak": {"eV": 62, "Å²": 8.23}, "BEB_rate_coefficient_for_Maxwellian_electrons_m³_per_s": {"kT = 2 eV": 4e-16, "kT = 3 eV": 2.7e-15, "kT = 5 eV": 1.5e-14, "kT = 10 eV": 6.7e-14}, "agreement": "Its first level, at 8.94 eV, is within 1% of ωB97M-V's vertical ionisation energy. Its peak is 6% above that on Hartree–Fock's levels, and its rate at kT = 3 eV is 4% above theirs."}, "in_ωB97M-V": {"dipole_moment_D": 1.31, "mean_polarisability_Å³": 6.51}, "atoms_in_ωB97X-D3(BJ)_Å": "Se 0.000 0.000 0.000; H -1.453 -0.031 -0.173; C -0.035 0.921 1.714; H -0.498 1.900 1.612; H -0.556 0.323 2.458; H 1.005 1.044 2.015", "run_times": ["ωB97X-D3(BJ) relaxations of a neutral species, with its vibrations, and its single points in four functionals and with spin–orbit coupling, and its ions at that structure, its Hartree–Fock orbitals and its dipole in small fields, in PySCF (6 atoms): 105 s on 4 vCPUs (AMD EPYC).", "ωB97X-D3(BJ) single points of a neutral and its cation, with the neutral's Hartree–Fock orbitals and G0W0 levels, in PySCF (6 atoms): 19 s on 4 vCPUs (AMD EPYC)."]}